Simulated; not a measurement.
{"formula": "SrTe2F10", "space_group": "C2/c", "property": "point defect", "of": {"defect": "La on Sr's site"}, "method": {"name": "HSE06 supercell at one k-point, with the atoms held where r²SCAN+rVV10 left them after a search in PBEsol, and corrected for its size", "program": "VASP 6.6.1, with our DFT code for the band gap and the permittivities, and pydefect 0.10.1 for the correction"}, "notes": ["Charges from +1 to −1 were calculated, in a supercell of 78 atoms whose images lie 9.8 Å apart. There, at one mean-value k-point, away from Γ, VASP relaxed twelve defect structures with PBEsol, and then, with r²SCAN+rVV10, the best at each charge that the defect held. A relaxation stops, often at its first step in the second functional, once it is predicted to gain under 4 meV more in the first or 8 meV in the second, and that gain is counted. One that runs out of steps may have up to 50 meV left. The size correction (after Kumagai and Oba) uses a static permittivity of 7.6 to 13.2 by axis.", "Where La has a partly filled d or f shell, its levels are less sure, since its structures and spins come from semilocal functionals, and a hybrid too can misplace such a shell.", "This La has its usual valence at a charge of +1, so at −1 the last electrons may be trapped on the host's atoms beside it. Only the nearest neighbours are listed, so longer bonds may be left out.", "The remaining notes are on the crystal's structure and ground state.", "The gap of a halide in r²SCAN+rVV10 is typically 25 to 35% too narrow, by our tests."], "caution": "Some of these results are doubtful; see the notes after them.", "structure": {"cell": {"a": 16.938, "b": 4.642, "c": 9.758, "beta": 110.91}, "sites": [["Sr", "4e", 0, 0.0509, 0.25], ["Te", "8f", 0.1578, 0.4648, 0.5598], ["F", "8f", 0.0587, 0.251, 0.5502], ["F", "8f", 0.0692, 0.4181, 0.8636], ["F", "8f", 0.1055, 0.2657, 0.1567], ["F", "8f", 0.1653, 0.1006, 0.4532], ["F", "8f", 0.2019, 0.2629, 0.7459]], "relaxed_in": "r²SCAN+rVV10", "starting_structure": "a calculated one from the Open Quantum Materials Database"}, "values": {"host_band_gap_eV": 6.56, "stable_charges": [1, -1], "transition_levels": [{"charges": "+1/-1", "above_valence_band_eV": 4.63, "below_conduction_band_eV": 1.93}]}, "ground_state": {"method": "r²SCAN+rVV10", "program": "our DFT code", "energy_above_hull_meV_per_atom": 0, "magnetic_order": "none"}, "notes_on_the_results": {"notes": ["VASP then ran HSE06 on three of the defect's structures and on the perfect cell, with the atoms held. Those are the states that were stable in r²SCAN or might become so, with any other spin that lay lowest in PBEsol but that neither of the two could hold, and the hybrid hasn't tested any other charge. The valence-band top is the perfect cell's highest level, moved by r²SCAN's step from its k-point to the true top, and the gap of 6.6 eV is HSE06's by our DFT code. These values leave out spin–orbit coupling, which narrows the ground state's gap by 0.10 eV.", "As the Fermi level rises through the gap, the defect's charge goes from +1 to −1. (+1/−1) lies 4.63 eV above the valence-band top and 1.93 eV below the conduction-band bottom. It takes more than one electron at once (negative U), and there the charge 0 lies 0.18 eV higher.", "Counting from the valence-band top, the study from r²SCAN+rVV10's energies, in the same gap, has (+1/−1) at 4.50 eV.", "At a charge of +1, it has 12 F at 2.38 to 2.86 Å, where Sr had 12 F at 2.49 to 2.89 Å. At a charge of −1, it has 9 F at 2.18 to 2.92 Å, where Sr had 12 F at 2.49 to 2.89 Å (of which 3 F are now 3.06 to 3.14 Å away), and lies 0.3 Å off the site, and 2 F atoms have moved 0.9 to 1.1 Å off their sites.", "HSE06 often makes so wide a gap too narrow, by a few tenths of an eV or, in the widest, by over 2 eV, so levels may lie further from one edge or both than is given, and one just inside the true gap may be missed."], "on_the_method": {"known_error": "Twenty donors' levels were 0.13 eV from measured ones on average, but the eight deeper than 0.1 eV were 0.3 off and the worst 1.2."}}, "run_times": {"this_property": ["Our DFT code, r²SCAN single point (26 atoms, 36 k-points): 19 s on 4 vCPUs (AMD EPYC).", "Our DFT code, r²SCAN single point (26 atoms, 108 k-points): 11 s on 16 vCPUs (AMD EPYC).", "Our DFT code, r²SCAN single point with band energies, 3 runs (26 atoms, 36 k-points): from 8 s (bands at 15 k-points) to 17 s (bands at 33 k-points) on 16 vCPUs (AMD EPYC), summing to 38 s.", "Our DFT code, HSE06 single point with band energies (26 atoms, 16 k-points, bands at 4 k-points): 89 s on 16 vCPUs (AMD EPYC).", "Our DFT code, r²SCAN single point with band energies (26 atoms, 60 k-points, bands at 4 k-points): 8 s on 16 vCPUs (AMD EPYC).", "Our DFT code, r²SCAN DFPT Γ-point phonons, permittivity and Born charges with their ground state (26 atoms, 36 k-points, further k-points of its own for the field's response): 61 s on 16 vCPUs (AMD EPYC).", "pydefect, finite-size charge corrections, 13 runs: 2 to 4 s each on 4 vCPUs, summing to 35 s.", "Its runs, timed or not, include those on the perfect crystal, and the semilocal search for the defect's structures."]}}